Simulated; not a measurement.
{"formula": "Ba5In5Sn", "space_group": "P-6m2", "property": "relaxed structure and formation energy", "method": {"name": "r²SCAN", "program": "dft", "known_error": "On alloys and other crystals with few anions or none in our tests, it missed measured formation enthalpies by 0.05 eV per atom and volumes by 1.5% on average. Its competing phases and elements may have used any of our builds. Put on one zero, their energies agreed within 0.13 meV per atom in nine of ten, but about one magnetic run in fifty ended in another state."}, "notes": ["A learned potential took the relaxation's first steps, and DFT finished it. No distortion of lower symmetry was looked for, except any that an order of spins or orbitals brings, so the crystal may be unstable against one.", "The values with spin–orbit coupling rest on a further run, with no atom moved. All the others leave it out.", "The hull is built from a list of measured and predicted phases of these elements, in the same method. Most of those were relaxed by a learned potential and then loosely by DFT, which in a few left the potential's cell as it was.", "The states at the Fermi level are averaged over about 0.1 eV.", "A label such as Ba1 counts that element's sites, in the structure's order.", "The formation energy is relative to bcc Ba, tetragonal In and grey Sn.", "Our list of phases has no other structure of this formula, so none was compared.", "r²SCAN puts grey tin, the reference for Sn, about 0.1 eV per atom too far below white tin, the metal (against the real difference in Mehl et al., arXiv:2010.07168). So a metal's formation energy can be about 0.1 eV too high for each Sn atom, as our fit to measured intermetallics also finds, with a wide scatter. That changes its energy above the hull only where elemental Sn is a competing phase."], "structure": {"cell": {"a": 6.328, "c": 11.552}, "sites": [["Ba", "1a", 0, 0, 0], ["Ba", "2h", "1/3", "2/3", 0.3231], ["Ba", "2i", "2/3", "1/3", 0.1982], ["In", "2g", 0, 0, 0.3026], ["In", "3k", 0.8245, 0.1755, 0.5], ["Sn", "1c", "1/3", "2/3", 0]], "relaxed_in": "r²SCAN", "before_relaxation": {"source": "a calculated one from the Alexandria database", "space_group": "P-6m2", "cell": {"a": 6.376, "c": 11.568}, "sites": [["Ba", "1a", 0, 0, 0], ["Ba", "2h", "1/3", "2/3", 0.324], ["Ba", "2i", "2/3", "1/3", 0.1972], ["In", "2g", 0, 0, 0.2993], ["In", "3k", 0.8249, 0.1751, 0.5], ["Sn", "1c", "1/3", "2/3", 0]]}}, "values": {"formation_energy_eV_per_atom": -0.635, "energy_above_hull_meV_per_atom": 38, "cohesive_energy_eV_per_atom": 2.95, "band_gap_eV": 0.0, "states_at_fermi_level_per_eV_per_atom": 0.33, "unenhanced_sommerfeld_coefficient_mJ_per_K2_per_mol_of_atoms": 0.79, "density_g_per_cm3": 5.72, "volume_Å3_per_atom": 36.42, "magnetic_order": "none", "formation_energy_with_spin_orbit_eV_per_atom": -0.639, "band_gap_with_spin_orbit_eV": 0.0, "states_at_fermi_level_with_spin_orbit_per_eV_per_atom": 0.34, "dimensions_of_bonding": 3, "is_polar": false, "nearest_neighbours_Å": {"In–In": 2.98, "Ba–In": 3.5, "Ba–Sn": 3.65}, "neighbours": {"Ba1": "2 In at 3.50 Å, 3 Sn at 3.65 Å and 6 Ba at 4.31 Å", "Ba2": "9 In (3 at 3.66 and 6 at 3.77 Å), 1 Sn at 3.73 Å and 4 Ba (3 at 3.93 and 1 at 4.09 Å)", "Ba3": "6 In (3 at 3.85 and 3 at 3.89 Å), 7 Ba (3 at 3.93, 3 at 4.31 and 1 at 4.58 Å) and 3 Sn at 4.31 Å", "In1": "3 In at 2.98 Å and 7 Ba (1 at 3.50, 3 at 3.66 and 3 at 3.85 Å)", "In2": "6 In (2 at 2.98, 2 at 3.00 and 2 at 3.33 Å) and 6 Ba (4 at 3.77 and 2 at 3.89 Å) [icosahedron]", "Sn": "11 Ba (3 at 3.65, 2 at 3.73 and 6 at 4.31 Å)"}, "lowest_mixture_of_other_formulas": [{"formula": "BaIn2", "space_group": "Imma", "share_of_atoms": 0.545, "formation_energy_eV_per_atom": -0.655, "structure_is_from": "the Materials Project"}, {"formula": "Ba2Sn", "space_group": "Pnma", "share_of_atoms": 0.273, "formation_energy_eV_per_atom": -0.769, "structure_is_from": "the Materials Project"}, {"formula": "BaIn", "space_group": "Cmcm", "share_of_atoms": 0.182, "formation_energy_eV_per_atom": -0.579, "structure_is_from": "the Materials Project"}], "energy_above_that_mixture_meV_per_atom": 38}, "notes_on_the_results": {"notes": ["The relaxed crystal is itself among the listed phases, one built by analogy with a form of Ba₅Al₅Sn.", "No moments survive from a start with parallel spins."]}, "run_times": {"relaxation_and_ground_state": ["The learned potential PET-MAD, first guess at the structure, which DFT may not use (11 atoms): 9 s on 4 vCPUs (AMD EPYC).", "r²SCAN single point, 3 runs (11 atoms): from 15 s (108 k-points, light settings) to 29 s (108 k-points, spin-polarised, light settings) on 4 vCPUs (AMD EPYC), summing to 67 s.", "r²SCAN relaxation, 2 runs (11 atoms): 16 s (320 k-points, 4 steps) and 18 s (144 k-points, 6 steps) on 16 vCPUs (AMD EPYC).", "r²SCAN single point with band energies (11 atoms, 196 k-points, bands at 84 k-points): 21 s on 16 vCPUs (AMD EPYC).", "r²SCAN single point with density of states (11 atoms, 75 k-points, 600-point k-mesh for the density of states): 14 s on 16 vCPUs (AMD EPYC).", "r²SCAN+SOC single point with density of states (11 atoms, 75 k-points, 600-point k-mesh for the density of states): 34 s on 16 vCPUs (AMD EPYC).", "Together these used 33 vCPU-minutes."]}}